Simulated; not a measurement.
{"formula": "YZr2N3", "space_group": "P-3m1", "property": "optical response and colour of a metal", "method": {"name": "r²SCAN", "program": "dft", "known_error": "In our tests on 21 metals, its reflectance near 633 nm missed the measured one by 4 percentage points in the median, but by 19 to 28 in copper, TiN and AuAl₂, and in an earlier test by 38 in VN."}, "notes": ["The spectrum is that of independent particles, without local fields or spin–orbit coupling. The free electrons' damping isn't calculated, but taken as 0.1 eV. The transitions between bands are smeared by 0.1 eV, and their lifetimes, which would smooth peaks and dips, are left out.", "A reflectance is a flat surface's at normal incidence, and the colour is that of its mirror reflection in daylight. They and ε are means over polarisations. The film is free-standing and has that mean ε, and the sunlight is AM1.5G. The sphere is far smaller than the wavelength, and a value for a range is a mean over photon energy. The dip is the lowest clear local minimum from 390 to 750 nm, and its place is only rough.", "The lowest plasmon is taken as the first energy at which ε₁ rises through zero with an ε₂ under 2, or under 5 if that zero is sharp. The strongest peak of energy loss can lie far higher."], "values": {"unscreened_plasma_energy_of_free_electrons_eV": 6.19, "least_unscreened_plasma_energy_over_polarisations_eV": 5.4, "polarisation_of_plasmon_and_onset": "across c", "lowest_plasmon_eV": 2.62, "interband_onset_eV": null, "width_of_clear_window_above_plasmon_eV": 0.11, "reflectance_percent": {"450 nm": 11, "550 nm": 80, "633 nm": 87, "650 nm": 88}, "permittivity_at_633_nm": {"ε1": -8.1, "ε2": 1.9}, "dip_in_reflectance": {"wavelength_nm": 420, "reflectance_percent": 9}, "interband_ε2": {"0.5 eV": 17, "0.75 eV": 40, "1 eV": 14, "1.25 eV": 5.9, "1.5 eV": 3.2, "2 eV": 1.3, "3 eV": 1.5, "5 eV": 4.5}, "plasmonic_quality_−ε1/ε2_at_633_nm": 4.2, "colour_CIELAB": {"L*": 91, "a*": -14, "b*": 66, "C*": 67}, "sunlight_absorbed_by_an_opaque_piece_percent": 24, "daylight_through_a_10_nm_film_percent": 80, "width_of_hyperbolic_range_eV": 0.0, "absorption_of_a_small_sphere_in_water_um2_per_um3": {"400 to 700 nm": 52, "700 to 1350 nm": 2.2}, "mean_interband_ε2_from_800_to_2500_nm": 17}, "structure": {"cell": {"a": 3.297, "c": 8.135}, "sites": [["Y", "1a", 0, 0, 0], ["Zr", "2d", "1/3", "2/3", 0.3393], ["N", "1b", 0, 0, 0.5], ["N", "2d", "1/3", "2/3", 0.8187]], "relaxed_in": "r²SCAN", "starting_structure": "a calculated one from the Open Quantum Materials Database"}, "ground_state": {"method": "r²SCAN", "program": "dft", "energy_above_hull_meV_per_atom": 9, "magnetic_order": "none"}, "notes_on_the_results": {"notes": ["The free electrons' plasma energy is 6.19 eV (6.5 across c and 5.4 along c). The plasmon is given for light polarised across c, where the crystal conducts best. With the transitions between bands, the lowest plasmon lies at 2.62 eV, where that polarisation's ε₁ rises through zero and ε₂, with the free electrons' part, is 0.72. By axis, the lowest plasmons are: 2.62 eV across c and 2.77 eV along c.", "Up to 8 eV, the mean ε₂ of the transitions between bands has a local peak of 41 at 0.7 eV. For light polarised across c, the ε₂ of the transitions between bands is already over 1 at 0.3 eV, the lowest energy that is looked at, so no onset is given. But it falls under 1 higher up. Counting only energies below 5 eV, it stays there longest from 1.76 eV, and that stretch ends at 2.73 eV. It stays under 1 from the plasmon up to 2.73 eV, which is a clear window of 0.11 eV.", "At 633 nm, depending on the polarisation, it reflects 89% across c and 83% along c, a contrast of 6 points.", "Between 0.5 and 5 eV, a small sphere of it in water absorbs with its most prominent peak at 2.29 eV, where its cross-section for each volume is 207 μm² per μm³ and ε is −3.4 + 0.91i for the polarisation that absorbs most. The sphere's plasmon needs ε₁ near −3.5 and a small ε₂.", "From 2.63 eV to 2.76 eV, ε₁ is negative for one polarisation and positive for another. But to count as hyperbolic it has to be larger in size than ε₂ in both, and no such range is 0.05 eV wide. Within that stretch it comes nearest at 2.68 eV, where ε is 0.57 + 0.91i across c and −0.71 + 1.1i along c."]}, "run_times": {"this_property": ["r²SCAN single point with independent-particle optics (6 atoms, 882 k-points, 40 empty bands): 6.4 min on 4 vCPUs (AMD EPYC)."]}}